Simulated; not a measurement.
{"formula": "C14H28Co3N6O20P4", "space_group": "P-1", "property": "effective masses", "method": {"name": "r²SCAN+rVV10 without spin–orbit coupling or phonons, as the bare bands' conductivity masses, averaged over each edge's carriers at 300 K", "program": "The DFT code and BoltzTraP2 26.3.1"}, "notes": ["A carrier's mass is the harmonic mean over directions.", "The distance to the next band is the least at one k-point, among the states within 0.1 eV of the edge.", "The moments are held in their order, which a real crystal may have lost at 300 K. Another order, even of nearly the same energy, can halve or double a heavy mass.", "Values are capped at 50 mₑ. A heavier mass is only rough, and the interpolation's noise can make it far too light.", "The remaining notes are on the crystal's structure and ground state.", "Without a U, the gap in r²SCAN+rVV10 of a compound with moments on an open d shell can be several times too narrow.", "r²SCAN+rVV10 can choose the wrong magnetic order, or give one to a crystal that really has none."], "caution": "Some of these results are doubtful; see the notes after them.", "structure": {"cell": {"a": 6.417, "b": 8.969, "c": 12.426, "alpha": 75.86, "beta": 80.57, "gamma": 79.67}, "sites": [["N", "2i", -0.0218, 0.33, 0.3566], ["N", "2i", 0.0443, 0.4249, 0.6531], ["N", "2i", 0.2549, 0.5853, 0.9447], ["H", "2i", 0.0303, 0.5075, 0.8738], ["H", "2i", 0.1218, 0.214, 0.6109], ["H", "2i", 0.0425, 0.2147, 0.354], ["H", "2i", 0.1659, 0.3638, 0.9727], ["H", "2i", 0.1543, 0.7144, 0.3804], ["H", "2i", 0.1946, 0.6994, 0.9114], ["H", "2i", 0.2478, 0.1745, 0.8246], ["H", "2i", 0.2614, 0.4292, 0.3478], ["H", "2i", 0.2984, 0.5851, 0.023], ["H", "2i", 0.3539, 0.6819, 0.6404], ["H", "2i", 0.274, 0.1797, 0.1153], ["H", "2i", 0.383, 0.3624, 0.6518], ["H", "2i", 0.3896, 0.5473, 0.8951], ["H", "2i", 0.4808, 0.8441, 0.9233], ["Co", "1a", 0, 0, 0], ["Co", "2i", 0.4368, 0.0233, 0.2883], ["C", "2i", 0.0107, 0.7276, 0.3403], ["C", "2i", 0.0462, 0.8259, 0.2202], ["C", "2i", 0.0899, 0.4842, 0.9546], ["C", "2i", 0.091, 0.4428, 0.3503], ["C", "2i", 0.2341, 0.6095, 0.6447], ["C", "2i", 0.2493, 0.4545, 0.6501], ["C", "2i", 0.476, 0.0893, 0.4923], ["P", "2i", 0.0244, 0.9708, 0.767], ["P", "2i", 0.3198, 0.7848, 0.145], ["O", "2i", 0.0226, 0.1294, 0.114], ["O", "2i", 0.0941, 0.193, 0.854], ["O", "2i", 0.1132, 0.0513, 0.3151], ["O", "2i", 0.258, 0.9482, 0.7243], ["O", "2i", 0.2924, 0.8849, 0.0265], ["O", "2i", 0.3719, 0.6129, 0.1442], ["O", "2i", 0.4108, 0.1935, 0.1344], ["O", "2i", 0.3981, 0.1654, 0.4053], ["O", "2i", 0.4717, 0.8409, 0.2041], ["O", "2i", 0.5175, 0.1461, 0.5678]], "relaxed_in": "r²SCAN+rVV10", "starting_structure": "a measured one from the Crystallography Open Database"}, "values": {"electron_mass_mₑ": "over 50", "electron_masses_by_direction_mₑ": {"along [1−10]": "over 50", "across that direction": "over 50"}, "electron_mass_within_layers_mₑ": "over 50", "electron_density_of_states_mass_mₑ": 15, "effective_density_of_conduction_states_at_300_K_per_cm3": 1.4e+21, "distance_to_the_next_conduction_band_of_its_spin_eV": 0.46, "hole_mass_mₑ": "over 50", "hole_masses_by_direction_mₑ": {"along a": "over 50", "at 8° from c": "over 50", "normal to the ac plane": "over 50"}, "hole_mass_within_layers_mₑ": "over 50", "hole_density_of_states_mass_mₑ": 19, "effective_density_of_valence_states_at_300_K_per_cm3": 2.1e+21, "distance_to_the_next_valence_band_of_its_spin_eV": 0.01}, "ground_state": {"method": "r²SCAN+rVV10", "program": "dft", "energy_above_hull_meV_per_atom": 176, "magnetic_order": "antiferromagnetic"}, "notes_on_the_results": {"notes": ["Electrons: 10000 mₑ along [1−10] and over 100000 across that direction, with a harmonic mean of 29000. Within the layers the mass runs from 36000 mₑ at 14° from the normal to the bc plane to over 100000 at 12° from c, with a harmonic mean of 72000. Their density-of-states mass, with all bands and valleys, is 14.8 mₑ. At the edge's own wavevector, the next band of its spin lies 0.46 eV higher. Among the states within 0.1 eV of the edge, that vertical distance is no smaller.", "Holes: 200 mₑ along a, 4100 at 8° from c and over 55000 normal to the ac plane, with a harmonic mean of 560. Within the layers the mass runs from 200 mₑ along a to 4100 at 8° from c, with a harmonic mean of 370. Their density-of-states mass, with all bands and valleys, is 18.9 mₑ. At the edge's own wavevector, the next band of its spin lies 0.01 eV lower. Among the states within 0.1 eV of the edge, that vertical distance is no smaller.", "The gap of these bands, 1.45 eV, is well under HSE06's, 4.41, but HSE06 can overstate the gaps of such compounds, so either may be the nearer.", "The magnetic cell is twice as large as the crystal's primitive cell. That folds the bands, so the next band can be the same one, brought from another wavevector."], "on_the_method": {"known_error": "We have no test on magnets or on bands as narrow as its electrons' and holes', whose masses depend strongly on the functional, and whose real carriers often hop as small polarons."}}, "run_times": {"this_property": ["r²SCAN+rVV10 single point with band energies, 7 runs (150 atoms, 36 k-points, spin-polarised): from 2.9 min (bands at 1 k-point) to 11 min (bands at 160 k-points) on 16 vCPUs, summing to 51 min.", "BoltzTraP2, band interpolation and Boltzmann transport (150 atoms, 14 bands, 26 irreducible k-points): 4 s on 4 vCPUs (AMD EPYC).", "Together these used 14 vCPU-hours."]}}